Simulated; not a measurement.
{"formula": "CoRhGe2", "space_group": "Pmc2_1", "property": "magnetic ground state among collinear orders", "method": {"name": "r²SCAN", "program": "dft", "known_error": "On metals of V to Ni other than oxides and halides in our tests, it told rightly whether a magnet has a net moment or is an antiferromagnet in 82 of 96, made strong magnets' net moments 14% too large on average, and gave moments to 13 of 22 that have no magnetic order. Its competing phases and elements may have used any of our builds. Put on one zero, their energies agreed within 0.13 meV per atom in nine of ten, but about one magnetic run in fifty ended in another state."}, "notes": ["The moments are spins alone, and a site's is that within a sphere whose radius is about 0.4 of its atom's shortest bond.", "r²SCAN puts the magnetic metals Cr, Fe and Co too low in energy beside many of their compounds, so one that has been made can seem unstable, most of all where that element is among its competing phases.", "Plain r²SCAN's moments in the antiferromagnetic metals that we tested were about right where the measured ones are large, but 1 to 2 μB too high where those are about 2 μB or less. Plain r²SCAN also gives moments, small or large, to many metals that have no magnetic order."], "caution": "Some of these results are doubtful; see the notes after them.", "structure": {"cell": {"a": 3.159, "b": 6.344, "c": 5.602}, "sites": [["Co", "2a", 0, 0.0449, 0], ["Rh", "2b", 0.5, 0.4452, 0.0042], ["Ge", "2a", 0, 0.3009, 0.3118], ["Ge", "2b", 0.5, 0.1759, 0.6971]], "relaxed_in": "r²SCAN", "starting_structure": "a calculated one from the Open Quantum Materials Database"}, "values": {"magnetic_order": "antiferromagnetic", "kind_of_order_is_decided_in_this_method": true, "net_moment_μB_per_formula_unit": 0.0, "site_moments_μB": {"Co": [0.96, -0.96], "Rh": [0.14, -0.14]}, "list_of_orders": [{"order": "spins opposed in all of the Co–Co pairs at 2.88 Å, none of the Rh–Rh pairs at 2.91 Å, all of the Co–Rh pairs at 2.96 Å and none of the Co–Co pairs at 3.14 Å", "energy_meV_per_magnetic_atom": -15.8}, {"order": "spins opposed in all of the Co–Co pairs at 2.88 Å, all of the Rh–Rh pairs at 2.91 Å, all of the Co–Rh pairs at 2.96 Å and none of the Co–Co pairs at 3.14 Å (0.3 μB on Rh)", "energy_meV_per_magnetic_atom": -10.4}, {"order": "parallel spins (0.7 μB on Co)", "energy_meV_per_magnetic_atom": -0.3}, {"order": "parallel spins (0.6 μB on Co and 0.2 μB on Rh)", "energy_meV_per_magnetic_atom": 0}]}, "ground_state": {"method": "r²SCAN", "program": "dft", "energy_above_hull_meV_per_atom": 25}, "notes_on_the_results": {"notes": ["By their coarse meshes of k-points, the list's energies can be several meV off.", "Spins are opposed in all of the Co–Co pairs at 2.86 Å and in none at 3.16 Å. The spins form alternating (012) layers, 2.6 Å apart.", "This is the lowest state found from 22 collinear starts. The list's distances and energies, per Co, are from rougher runs with fewer k-points, on the structure relaxed from parallel spins. The order that ends lowest has all of Co–Co at 2.88 Å and none at 3.14 Å opposed. With the two compared states relaxed and with the full k-points, this state lies 22 meV per Co below the state that is the list's zero. The list leaves out further states, from +0.9 up."]}}